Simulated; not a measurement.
{"formula": "MgB2", "space_group": "P6/mmm", "property": "the elastic constants, and the bulk, shear and Young's moduli", "method": {"name": "small strains, starting from the crystal as relaxed in r²SCAN", "program": "VASP 6.6.1", "run_in": "r²SCAN", "as_run": ["VASP strained the relaxed crystal, in r²SCAN."], "in_general": "The cell is strained slightly along each independent direction, its atoms are relaxed, and the elastic constants are read from the stresses, in the ground state's own method and magnetic order. The moduli are Hill's means for a dense polycrystal at 0 K. They say how a perfect crystal gives at first, and nothing of when it yields or breaks. Our DFT code, VASP or ABINIT gives the forces and stresses, and our own scripts fit the constants to them. Outside our DFT code they also relax the atoms, and they correct VASP's stress for its cutoff."}, "notes": ["VASP strained the relaxed crystal, in r²SCAN."], "values": {"bulk_modulus_in_GPa": 154, "shear_modulus_in_GPa": 129, "Young's_modulus_in_GPa": 303}, "structure": {"cell": {"a": 3.067, "c": 3.502}, "sites": [["Mg", "1a", 0, 0, 0], ["B", "2d", "1/3", "2/3", 0.5]], "relaxed_in": "r²SCAN", "starting_structure": "a measured one from the Crystallography Open Database"}, "notes_on_the_results": {"notes": ["Elastic constants in GPa (atoms relaxed under strains of about 2%, x along a and y in the plane of a and b): C₁₁ = 450, C₁₂ = 51.6, C₁₃ = 34.5, C₃₃ = 284, C₄₄ = 76.6.", "A polycrystal, by Hill's mean: bulk modulus 154 GPa, shear modulus 129 GPa, Young's modulus 303 GPa, Poisson's ratio 0.17."]}, "run_times": {"this_calculation": ["The learned potential PET-OMat, finite-difference Hessian to precondition DFT's relaxation, 4 runs (3 atoms): 1 to 12 s each on 4 vCPUs (AMD EPYC), summing to 23 s.", "VASP, r²SCAN relaxation in a fixed cell for the elastic constants, 4 runs (3 atoms, 12,096 k-points): from 35 s (1 step) to 7.8 min (4 steps) on 16 vCPUs, summing to 15 min.", "Together these used 4.1 vCPU-hours."]}}